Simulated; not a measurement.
{"formula": "SrLaPdGe2", "space_group": "C2/m", "property": "plasma frequency and Fermi velocity", "method": {"name": "r²SCAN", "program": "The DFT code and BoltzTraP2 26.3.1", "known_error": "In our tests on 28 metals, its plasma frequencies missed the measured ones by 13% in the median and were mostly too high, most of all in the magnets Fe and FeSn, at 1.7 and 2.6 times the measured."}, "notes": ["BoltzTraP2 interpolated the bands from 707 irreducible k-points. The sums over the Fermi surface are at 300 K, without spin–orbit coupling. The plasma frequency is Drude's, unscreened. All electrons are taken to have one mean free path λ, which isn't calculated. Correlations that make electrons heavier are left out."], "caution": "The crystal's structure or ground state is in some doubt; see the notes after the results.", "values": {"plasma_frequency_eV": 2.42, "rms_fermi_velocity_1e5_m_per_s": 3.18, "resistivity_times_mean_free_path_1e-16_ohm_m2": 29.5, "lowest_plasma_frequency_eV": 1.79, "highest_plasma_frequency_eV": 3.02, "resistivity_times_mean_free_path_along_best_axis_1e-16_ohm_m2": 21.8, "resistivity_times_mean_free_path_along_worst_axis_1e-16_ohm_m2": 45.2}, "structure": {"cell": {"a": 11.154, "b": 4.499, "c": 11.496, "beta": 120.18}, "sites": [["Sr", "4i", 0.1985, 0, 0.1035], ["La", "4i", 0.0543, 0, 0.3479], ["Pd", "4i", 0.2475, 0, 0.675], ["Ge", "4i", 0.3728, 0, 0.426], ["Ge", "4i", 0.501, 0, 0.1158]], "relaxed_in": "r²SCAN", "starting_structure": "a calculated one from the Open Quantum Materials Database"}, "ground_state": {"method": "r²SCAN", "program": "dft", "energy_above_hull_meV_per_atom": 20, "magnetic_order": "none"}, "notes_on_the_results": {"notes": ["The plasma frequency is 3.02 eV along b, 2.29 at 3° from the normal to the bc plane and 1.79 at 3° from c, with a root mean square of 2.42. On their own k-mesh, these sums have 0.55 states per eV and atom at the Fermi level.", "The resistivity times λ is 21.8 × 10⁻¹⁶ Ω m² along b, 29.7 at 9° from the normal to the bc plane and 45.2 at 9° from c, with a harmonic mean of 29.5.", "The remaining notes are on the crystal's structure and ground state.", "The crystal's relaxation moved far from the starting structure."]}, "run_times": {"this_property": ["r²SCAN single point with band energies, 5 runs (10 atoms, 240 k-points): from 15 s (bands at 112 k-points) to 48 s (bands at 707 k-points) on 16 vCPUs (AMD EPYC), summing to 2.2 min.", "BoltzTraP2, band interpolation and Boltzmann transport, 3 runs (10 atoms, 5 bands): from 3 s (112 irreducible k-points) to 4 s (707 irreducible k-points) on 4 vCPUs (AMD EPYC), summing to 10 s.", "Together these used 37 vCPU-minutes."]}}